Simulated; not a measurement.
{"step": "CH3C(O)C(CH)CH2* → CH2C(CH)C(CH2)O* + H*", "face": "Ru(10-11)", "about": "Part of a network of reactions for the thermal atomic layer deposition of Ru on itself. The slab was cut from the crystal at rev-vdW-DF2's lattice (a = 2.711, c = 4.276 Å), and is 6.5 Å thick, with its lowest 50% of atoms held. In rev-vdW-DF2 its surface energy is 10% above that of the lowest face that was tried, (0001). In rev-vdW-DF2's tests of this slab with Cl, CO and an adatom, a finer k-mesh than the energies' moved an energy of adsorption by up to 0.02 eV (1.0%), a wider cell (where the site was the same) by 0.008 eV (0.4%), and more held layers by 0.09 eV (4.8%), where the percentages are of those energies' mean size.", "method": "Plane-wave PAW DFT in our DFT code. rev-vdW-DF2 made the structures and vibrations, from starts that learned potentials proposed, and r²SCAN+rVV10, optB88-vdW and RPBE are single points on those structures. optB88-vdW is close kin to rev-vdW-DF2, so their agreement shows little, and RPBE has no dispersion, so it binds large fragments too weakly. A star marks what is adsorbed. Each fragment is alone in its cell on a clean face, where a film that grows is crowded and rough. Energies are electronic, with no zero-point energy unless they say so. The slab is Ru56, with its lowest 28 atoms held, in a cell of 0.93 nm² by 22.5 Å, with a dipole correction. Its k-mesh is 2×2 shifted for structures and 3×3 for energies, which are extrapolated from a Gaussian smearing of 0.2 eV. Each energy had a search for lower electronic states. rev-vdW-DF2's also tested for a magnet, and the other methods have spin only where it found one. Wavenumbers are with the slab held still, so by the reduced mass the stretch of a bond to one of its atoms is too low, by up to about half where that atom is much the lighter. Reactants and products are each at their lowest found, and apart, from runs that aren't among those timed here. Atoms count as bonded within 1.22 times the sum of their covalent radii plus 0.1 Å, and hollows of different stacking aren't told apart.", "search": "The learned potential PET-MAD began 18 scans and 40 guesses with the bonds half made, and refined the lowest, which it also tried at 24 other places. Another learned potential climbed from 32 copies of the lowest tops. DFT tried 3 of the lowest paths, and a lower one may exist. Moves between sites and conformers are taken to be faster than the step. One calculator jumped between all these structures, which is the likely cause of any warning on its trajectory's energy.", "known_errors": ["Against 15 barriers of small molecules on Ru, Rh, Ir and NiAl, derived from measurements (three are those of functionals that match molecular beams, one of them RPBE), the mean absolute error was 0.41 eV (46% of the mean size) in rev-vdW-DF2, 0.50 (55%) in r²SCAN+rVV10, 0.35 (39%) in optB88-vdW and 0.16 (18%) in RPBE. On average rev-vdW-DF2 put the 7 from the gas 0.56 eV (77%) too low, the 5 splittings on the surface 0.29 eV (31%) too low and the 3 recombinations 0.28 eV (22%) too high. In rev-vdW-DF2, 29 differences between them of over 0.2 eV (0.87 on average) were 58% off, and 86% had the right sign. So rev-vdW-DF2 missed our pass mark (0.2 eV and 25%, with differences under 50% off and 85% right in sign). RPBE met it. Trends between faces are barely tested. No measured case had a halogen, a precursor or a large ligand, or was on Mo or a silicide.", "A random 162 steps were searched again on PET-MAD alone, about three times as hard and from another seed. In rev-vdW-DF2 its top was over 0.1 eV lower (about 14% of a typical barrier) in 24, and that much higher in 11. Only 10 of the lower ones were converged saddles that lead to the products, and those were at most 0.5 eV lower.", "As a test of the program alone, VASP made r²SCAN+rVV10 single points on the same structures for 1099 steps of smaller fragments without spin. Its barriers differed from our DFT code's by a mean 0.004 eV (0.6% of their mean size), and by at most 0.03."], "outcome": "The top is a saddle that was converged on DFT's forces, with a negative curvature along its mode. DFT relaxations from its two sides gave the structures before and after it. Those could stop at 0.05 eV/Å, so either may be a shelf and no true minimum.", "top_above_the_reactants_eV": {"rev-vdW-DF2": 0.57, "r²SCAN+rVV10": 0.54, "optB88-vdW": 0.65, "RPBE": 0.66, "range": "0.12 eV, 20% of their mean size (0.11 eV without RPBE)"}, "reaction_energy_eV": {"rev-vdW-DF2": -0.24, "r²SCAN+rVV10": -0.41, "optB88-vdW": -0.16, "RPBE": -0.14, "range": "0.27 eV, 114% of their mean size (0.25 eV without RPBE)", "signs": "agree"}, "rates": {"about": "By transition-state theory, at kT/h over the highest in free energy of the top and the two sides, with no tunnelling, diffusion or count of equivalent paths. Where two fragments meet, a constant is per site, and is to be multiplied by both coverages. The adsorbate's atoms vibrate harmonically on a rigid slab, with imaginary modes and those under 50 cm⁻¹ raised to that, which understates the entropy of what is loosely bound.", "°C": [200, 300, 400], "forward": {"rev-vdW-DF2_zero_point_change_to_the_top_eV": -0.15, "rev-vdW-DF2_prefactor_over_the_top_at_300_°C_per_s": "4.4e+12", "log10_rate_constant_per_s": {"rev-vdW-DF2": [8.1, 8.9, 9.5], "r²SCAN+rVV10": [8.4, 9.2, 9.7], "optB88-vdW": [7.2, 8.2, 8.9], "RPBE": [7.1, 8.1, 8.8], "range": [1.3, 1.1, 0.9], "range_without_RPBE": [1.2, 1.0, 0.8]}}, "backward": {"rev-vdW-DF2_zero_point_change_to_the_top_eV": -0.04, "rev-vdW-DF2_prefactor_over_the_top_at_300_°C_per_s": "1.1e+13", "log10_rate_constant_per_s": {"rev-vdW-DF2": [4.8, 6.3, 7.4], "r²SCAN+rVV10": [3.3, 5.1, 6.3], "optB88-vdW": [4.8, 6.3, 7.3], "RPBE": [4.8, 6.3, 7.4], "range": [1.5, 1.2, 1.1], "range_without_RPBE": [1.5, 1.2, 1.1]}}}, "in_rev-vdW-DF2": {"apart": {"CH3C(O)C(CH)CH2*": "C to 2 Ru (×2); C to 1 Ru (×2); O to 2 Ru", "CH2C(CH)C(CH2)O*": "C to 3 Ru; C to 1 Ru (×3); O to 2 Ru", "H*": "H to 3 Ru"}, "along_the_path": {"before": {"eV_against_the_top_on_the_structures_mesh": -0.19, "parting_C8–H10_Å": 1.15, "bonded": "C to 3 Ru; C to 1 Ru (×3); C to 2 Ru; H to 1 Ru; O to 2 Ru"}, "top": {"eV_against_the_top_on_the_structures_mesh": 0.0, "parting_C8–H10_Å": 1.5, "bonded": "C to 3 Ru; C to 1 Ru (×3); C to 2 Ru; H to 1 Ru; O to 2 Ru"}, "after": {"eV_against_the_top_on_the_structures_mesh": -0.63, "parting_C8–H10_Å": 2.6, "bonded": "C to 3 Ru; C to 1 Ru (×4); H to 3 Ru; O to 2 Ru"}}, "at_the_top": {"bonds_to_the_slab_Å": {"C1–Ru(s)": [2.09, 2.14, 2.37], "C3–Ru(s)": [2.11], "C4–Ru(s)": [2.14], "C7–Ru(s)": [2.39, 2.46], "C8–Ru(s)": [2.25], "H10–Ru(s)": [1.67], "O12–Ru(s)": [2.15, 2.19]}, "own_bonds_Å": {"C1–C3": 1.47, "C3–C4": 1.47, "C3–C7": 1.5, "C7–C8": 1.46, "C7–O12": 1.38}, "bader_charge_e": -1.12, "bader_charges_e": {"C1": -0.41, "C3": -0.08, "C4": -0.17, "C7": 0.43, "C8": -0.09, "O12": -1.01}, "work_function_eV": {"clean": 5.2, "with_it": 4.46}, "d_band_centre_of_the_bonded_atoms_when_clean_eV": -1.38, "largest_move_of_a_slab_atom_Å": 0.13, "wavenumbers_cm-1": "867i 151 165 183 273 304 336 378 416 423 452 489 518 566 596 599 669 698 843 901 934 974 1014 1080 1119 1147 1215 1252 1379 1393 1849 2707 2956 2991 3044 3068", "structure_Å": "C1 0.00 0.00 1.37; H2 -0.58 0.83 1.86; C3 -0.31 -1.39 1.74; C4 0.80 -2.32 2.02; H5 0.50 -3.27 2.47; H6 1.64 -1.84 2.55; C7 -1.71 -1.93 1.71; C8 -2.86 -1.27 2.33; H9 -2.61 -0.35 2.88; H10 -4.02 -0.70 1.57; H11 -3.49 -1.96 2.90; O12 -1.79 -3.30 1.53; Ru(s) -0.65 1.61 -0.24; Ru(s) -0.60 -1.15 -0.34; Ru(s) 1.62 0.26 0.07; Ru(s) 1.68 -2.52 0.08; Ru(s) -3.28 -1.08 0.12; Ru(s) -0.65 -3.85 -0.26; Ru(s) -3.30 -3.85 0.09"}}, "run_times": ["a search for a fragment's poses with the learned potential PET-MAD (68 atoms): 698 s on 16 vCPUs (Intel Xeon).", "a search for a step's saddles with the learned potential PET-MAD (68 atoms): 291 s on 16 vCPUs (AMD EPYC).", "rev-vdW-DF2 search for a saddle and its ends in our DFT code, with the learned potential PET-MAD choosing the steps (68 atoms): 438 s on 16 vCPUs (AMD EPYC).", "rev-vdW-DF2 relaxation of a slab in our DFT code (56 atoms): 27 s on 16 vCPUs (AMD EPYC).", "rev-vdW-DF2 single point on a slab in our DFT code, with a search for lower electronic states, 3 runs (56 to 68 atoms): 19 to 672 s each on 16 vCPUs (AMD EPYC, Intel Xeon).", "r²SCAN+rVV10 single point on a slab in our DFT code, with a search for lower electronic states, 2 runs (56 to 68 atoms): 134 to 158 s each on 16 vCPUs (AMD EPYC).", "optB88-vdW single point on a slab in our DFT code, with a search for lower electronic states, 2 runs (56 to 68 atoms): 45 to 60 s each on 16 vCPUs (AMD EPYC, Intel Xeon).", "RPBE single point on a slab in our DFT code, with a search for lower electronic states, 2 runs (56 to 68 atoms): 65 to 76 s each on 16 vCPUs (Intel Xeon).", "searches for saddles and their ends with a learned potential, and not DFT (68 atoms): 20 s on one shared H100.", "rev-vdW-DF2 force constants of an adsorbate by finite differences in our DFT code, 2 runs (68 atoms): 620 to 953 s each on 16 vCPUs (AMD EPYC, Intel Xeon)."]}